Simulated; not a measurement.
{"formula": "C10H12N8O4", "space_group": "C2/c", "property": "refractive index and optical absorption", "method": {"name": "r²SCAN+rVV10 by independent particles, moved to HSE06's gap, without excitons, local fields, phonons or spin–orbit coupling", "program": "dft", "known_error": "In our tests on three crystals of molecules or rare-gas atoms the refractive index was 6 to 9% too high, partly because their relaxed cells are denser than the measured ones."}, "notes": ["Local fields, which are strong in a molecule or a molecular ion, would lower the index most along its bonds, and can halve the birefringence, though they hardly changed a carbonate's.", "The onsets rest on HSE06's gap, which is too narrow in such crystals, and leave out excitons, which lower a real edge and so take back much of that error, or reverse it. In our two tests, that gap lay 0.3 and 0.4 eV above the measured edge of absorption.", "Coordinates of k are in the reciprocal axes of the conventional cell.", "The remaining notes are on the crystal's structure and ground state.", "In a crystal of molecules, the gap in r²SCAN+rVV10 was typically 35 to 45% narrower than by G₀W₀ in our tests."], "values": {"refractive_index_at_long_wavelengths": 1.81, "electronic_permittivity": 3.28, "refractive_index_at_589_nm": 1.9, "refractive_index_at_589_nm_by_polarisation": {"along b": 1.71, "perpendicular to the bc plane": 1.91, "along c": 2.07}, "birefringence_at_long_wavelengths": 0.309, "birefringence_at_589_nm": 0.356, "abbe_number": 8.9, "onset_of_direct_absorption_at_1_per_μm_eV": 2.92, "onset_above_band_gap_eV": 0.01, "onset_of_direct_absorption_at_10_per_μm_eV": 3.3, "direct_absorption_at_589_nm_per_μm": 0, "efficiency_of_an_ideal_solar_cell_0.5_μm_thick_by_direct_absorption_percent": 5.4}, "structure": {"cell": {"a": 19.401, "b": 3.531, "c": 20.272, "beta": 113.25}, "sites": [["C", "8f", 0.1115, 0.01, 0.3948], ["C", "8f", 0.1134, 0.4101, 0.6802], ["C", "8f", 0.18, 0.1188, 0.9466], ["C", "8f", 0.1943, 0.0565, 0.0202], ["C", "8f", 0.2316, 0.3005, 0.9229], ["H", "8f", 0.0227, 0.369, 0.1002], ["H", "8f", 0.0412, 0.3538, 0.2178], ["H", "8f", 0.089, 0.4114, 0.5733], ["H", "8f", 0.1247, 0.4591, 0.7834], ["H", "8f", 0.1954, 0.1375, 0.6584], ["H", "8f", 0.207, 0.1497, 0.7482], ["O", "8f", 0.151, 0.1123, 0.5413], ["O", "8f", 0.2206, 0.3522, 0.859], ["N", "8f", 0.0549, 0.1167, 0.3522], ["N", "8f", 0.0702, 0.481, 0.6117], ["N", "8f", 0.0906, 0.492, 0.2314], ["N", "8f", 0.1802, 0.2452, 0.6974]], "relaxed_in": "r²SCAN+rVV10", "starting_structure": "a measured one from the Crystallography Open Database"}, "ground_state": {"method": "r²SCAN+rVV10", "program": "dft", "energy_above_hull_meV_per_atom": 148, "magnetic_order": "none"}, "notes_on_the_results": {"notes": ["Every transition is moved up by 0.75 eV, which makes the least direct gap 2.92 eV, as in HSE06. That is also its band gap, to within 0.02 eV.", "The transition across r²SCAN+rVV10's least direct gap, at the zone-boundary point k = (1, 0, 0), is forbidden or nearly so: its Kane energy 2|p|²/m is under 0.01 eV. The first transition at that point whose mean Kane energy is 1 eV or more lies 0.57 eV higher.", "Some polarisation reaches 1 per μm at 2.92 eV, and at 4.27 eV all of them do, a spread of 1.34 eV. The first polarisation lies along b and the last along b, 0° apart.", "Up to 10 eV, the mean ε₂, smoothed by 0.1 eV, has 6 peaks, of which the lowest in energy and the most prominent are 3.2 at 3.5 eV, 2.9 at 4.6 eV, 4.3 at 7.5 eV and 2.6 at 9.3 eV.", "Sunlight (AM1.5G) offers 2.4 mA/cm² above the band gap of 2.91 eV, of which a film 500 nm thick on a mirror, with no reflection at its front, absorbs 2.3. With only the radiative loss of a perfect absorber with that gap, a film's efficiency would be 5.4%."]}, "run_times": {"this_property": ["HSE06 single point with band energies (68 atoms, 12 k-points, bands at 4 k-points): 50 s on 16 vCPUs (Intel Xeon).", "r²SCAN+rVV10 single point with independent-particle optics (68 atoms, 40 k-points, 20-point k-mesh for the optics, 275 bands, k·p interpolation between the k-points): 36 s on 16 vCPUs (AMD EPYC).", "r²SCAN+rVV10 single point with independent-particle optics (68 atoms, 40 k-points, 1 k-point for the optics, 87 empty bands): 32 s on 16 vCPUs (AMD EPYC).", "Together these used 31 vCPU-minutes."]}}